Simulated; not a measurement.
{"formula": "ZrFe4Ni", "space_group": "F-43m", "property": "magnetic ground state among collinear orders", "method": {"name": "r²SCAN", "program": "dft", "known_error": "On metals of V to Ni other than oxides and halides in our tests, it told rightly whether a magnet has a net moment or is an antiferromagnet in 82 of 96, made strong magnets' net moments 14% too large on average, and gave moments to 13 of 22 that have no magnetic order. Its competing phases and elements may have used any of our builds. Put on one zero, their energies agreed within 0.13 meV per atom in nine of ten, but about one magnetic run in fifty ended in another state."}, "notes": ["The moments are spins alone, and a site's is that within a sphere whose radius is about 0.4 of its atom's shortest bond.", "Moments that are too large can reverse the polarisation's sign, as they do in iron.", "r²SCAN puts the magnetic metals Cr, Fe and Co too low in energy beside many of their compounds, so one that has been made can seem unstable, most of all where that element is among its competing phases.", "In our tests r²SCAN made most magnetic metals' net moments too large, a few by over half. A weak moment can be several times too large, and even a large one may not be real."], "caution": "Some of these results are doubtful; see the notes after them.", "structure": {"cell": {"a": 6.834}, "sites": [["Zr", "4a", 0, 0, 0], ["Fe", "16e", 0.6247, 0.6247, 0.6247], ["Ni", "4c", 0.25, 0.25, 0.25]], "relaxed_in": "r²SCAN", "starting_structure": "a calculated one from the Alexandria database"}, "values": {"magnetic_order": "ferrimagnetic", "kind_of_order_is_decided_in_this_method": true, "net_moment_μB_per_formula_unit": 9.6, "magnetisation_T": 1.4, "site_moments_μB": {"Zr": -0.53, "Fe": 2.55, "Ni": 0.78}, "spin_polarisation_at_fermi_level_percent": -78, "list_of_orders": [{"order": "parallel spins on Fe with Zr opposed", "energy_meV_per_magnetic_atom": 0}, {"order": "spins opposed in 1/4 of the Fe–Fe pairs at 2.42 Å and half at 4.18 Å", "energy_meV_per_magnetic_atom": 97}, {"order": "spins opposed in 1/3 of the Fe–Fe pairs at 2.42 Å and 2/3 at 4.18 Å", "energy_meV_per_magnetic_atom": 132}, {"order": "spins opposed in 2/3 of the Fe–Fe pairs at 2.42 Å and 1/3 at 4.18 Å", "energy_meV_per_magnetic_atom": 302}]}, "ground_state": {"method": "r²SCAN", "program": "dft", "energy_above_hull_meV_per_atom": 142}, "notes_on_the_results": {"notes": ["By their coarse meshes of k-points, the list's energies can be several meV off.", "The polarisation is averaged over about 0.1 eV, and is negative since it favours the minority spin.", "This is the lowest state found from nine collinear starts. The list's distances and energies, per Fe or Ni atom, are from rougher runs with fewer k-points, on the structure relaxed from parallel spins. With the two compared states relaxed and with the full k-points, the best other state whose large spins aren't parallel lies 95 meV per Fe or Ni atom higher. The list leaves out further states, from +159 up."]}}